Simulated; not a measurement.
{"formula": "InNbO4", "space_group": "P2/c", "property": "relaxed structure and ground state", "method": {"name": "PBE", "program": "dft", "in_general": "The crystal is relaxed with density functional theory in a plane-wave PAW code, using PBE, a GGA functional, with spin. DFT starts from a learned potential's guess (PET-MAD or PET-OMat) where that lies near the starting structure, and from the starting structure too where the guess goes far. A few collinear magnetic orders are tried wherever a moment survives, and the relaxation keeps the starting symmetry unless such an order lowers it. All this is at 0 K, for perfectly ordered crystals, without zero-point energy, spin–orbit coupling, a Hubbard U or long-range dispersion forces."}, "structure": {"cell": {"a": 4.895, "b": 5.875, "c": 5.2, "beta": 91.05}, "sites": [["In", "2e", 0, 0.1806, 0.25], ["Nb", "2f", 0.5, 0.6762, 0.25], ["O", "4g", 0.241, 0.1216, 0.5999], ["O", "4g", 0.2869, 0.3966, 0.0618]], "relaxed_in": "PBE", "starting_structure": "a measured one from the Crystallography Open Database", "before_relaxation": {"space_group": "P2/c", "cell": {"a": 4.835, "b": 5.771, "c": 5.144, "beta": 91.13}, "sites": [["In", "2e", 0, 0.1825, 0.25], ["Nb", "2f", 0.5, 0.6779, 0.25], ["O", "4g", 0.24, 0.118, 0.599], ["O", "4g", 0.283, 0.398, 0.062]]}}, "values": {"volume_Å3_per_atom": 12.46, "density_g_per_cm3": 6.03, "formation_energy_eV_per_atom": -2.224, "band_gap_eV": 3.14, "least_direct_gap_eV": 3.3, "magnetic_order": "none"}, "measured": ["Measured at an unlisted temperature: a = 4.835 Å, b = 5.771 Å, c = 5.144 Å and β = 91.13° (Brixner and Chen, Materials Research Bulletin 15, 607, 1980; COD 1524100). The relaxed volume is 4.2% larger. In the measured cell, the relaxed fractional coordinates put every atom within 0.03 Å of its measured place."], "notes_on_the_results": {"notes": ["Relaxed InNbO₄: space group P2/c, 12 atoms in the primitive cell, 12.46 Å³ per atom, 6.03 g/cm³", "Neighbours: In has 6 O (2 at 2.14, 2 at 2.18 and 2 at 2.28 Å) [InO₆ octahedron, angles 78 to 107°]. Nb has 6 O (2 at 1.90, 2 at 1.99 and 2 at 2.17 Å) [NbO₆ octahedron, uneven bonds, angles 74 to 102°]. O1 has 1 Nb at 1.90 Å and 2 In at 2.18 and 2.28 Å. O2 has 2 Nb at 1.99 and 2.17 Å and 1 In at 2.14 Å. The shortest Nb–Nb distance is 3.32 Å, In–In 3.36 Å and In–Nb 3.64 Å.", "Formation energy: −2.224 eV per atom, from tetragonal In (space group I4/mmm), bcc Nb (space group Im-3m) and O₂ molecules.", "Magnetism: no moments survive from a start with parallel spins.", "Band gap (PBE): 3.14 eV, indirect, from a point near k = (0.33, 0, −0.27) to a point near k = (0.16, 0, 0.49). The least direct gap is 3.30 eV, at the zone-boundary point k = (0, 0.5, 0). Here k is in the reciprocal axes of the conventional cell."]}, "run_times": {"this_calculation": ["PBE single point, 2 runs (12 atoms): 5 s (72 k-points, spin-polarised) and 9 s (256 k-points) on 4 vCPUs (AMD EPYC).", "PBE relaxation (12 atoms, 72 k-points, 8 steps): 9 s on 4 vCPUs (AMD EPYC).", "PBE single point with band energies, 3 runs (12 atoms, 72 k-points): from 5 s (bands at 20 k-points) to 9 s (bands at 149 k-points) on 4 vCPUs (AMD EPYC), summing to 20 s.", "Together these used 2.9 vCPU-minutes."]}}